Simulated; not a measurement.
{"formula": "HfZrO4", "space_group": "P2_1", "property": "vacancy", "of": {"defect": "Hf vacancy", "charge": 0}, "method": {"name": "r²SCAN supercell, relaxed in a fixed cell", "program": "dft", "known_error": "In 25 pure metals the vacancy's energy was 0.3 eV from the measured one on average and up to 1.1 eV off, and five vacancies other than O's in compounds with a gap were 0.2 to 1.1 eV too low; no alloy or metallic compound was checked, and of magnetic compounds only two oxides, whose O vacancies were 0.3 and 0.9 eV too high."}, "notes": ["Those differ slightly, which adds to the error of any difference between the runs, and can by itself fail a check.", "It is in a supercell of 96 atoms that repeats every 10.5 Å.", "In the compound the chemical potential of Hf is at most its element's, and wherever it is lower, the vacancy costs less by as much.", "Only the neutral defect was calculated, though in a crystal with a gap a charged one may cost less.", "The values leave out spin–orbit coupling.", "The remaining notes are on the crystal's structure and ground state.", "The gap in r²SCAN is typically 20 to 30% too narrow, by our tests."], "caution": "Some of these results are doubtful; see the notes after them.", "structure": {"cell": {"a": 5.051, "b": 5.078, "c": 5.267, "beta": 90.03}, "sites": [["Hf", "2a", 0.2324, 0, 0.032], ["Zr", "2a", 0.2341, 0.5011, 0.4687], ["O", "2a", 0.0367, 0.2498, 0.7327], ["O", "2a", 0.0386, 0.7501, 0.7709], ["O", "2a", 0.428, 0.1387, 0.3662], ["O", "2a", 0.4338, 0.6433, 0.133]], "relaxed_in": "r²SCAN", "starting_structure": "an ordered model of a disordered alloy, made by putting other elements into a structure from the Materials Project or the Crystallography Open Database and relaxing it with the learned potential PET-OMat"}, "values": {"formation_energy_with_its_atom_put_in_its_element_eV": 15.67, "element_as": "hcp Hf (space group P6_3/mmc)", "change_of_net_moment_muB": 0.0}, "ground_state": {"method": "r²SCAN", "program": "dft", "energy_above_hull_meV_per_atom": 19, "magnetic_order": "none"}, "notes_on_the_results": {"notes": ["With no atom moved, it would take 20.19 eV in a run without spin, and perhaps far less with spin.", "Relaxing moves the nearest atoms: 7 O by between 1.15 Å inwards and 0.30 Å outwards. That counts only the distance from the site, and the whole move is up to 2.14 Å. The distances that shorten by 0.4 Å or more, to under 3.6 Å, are 1 O–O from 2.98 to 1.44 Å, 1 O–O from 3.37 to 1.45 Å, 1 Hf–O from 5.22 to 3.14 Å, 1 O–Zr from 4.22 to 3.20 Å, 1 O–Zr from 4.85 to 3.21 Å, 1 O–Zr from 4.47 to 3.55 Å and 4 more, which may include new bonds.", "The crystal's gap in r²SCAN is 4.59 eV, and the vacancy leaves 2.0 empty states in it, about 4.1 eV above the valence band. Its filled levels lie up to about 0.2 eV above the valence band.", "A learned potential (PET-OMat) gave DFT its first guess. It also pushed the atoms around this vacancy to look for other minima, and found 16 low ones, of which DFT took the six lowest. One of those led DFT to the form that counts. Such a search can miss a still lower one. Six further starting structures for DFT had a new bond or two between the vacancy's anions. Those gave no clearly lower form. Also relaxed: the same site from another pushed guess, 0.25 eV higher (its largest move is O's 1.05 Å and its shortest new contact is O–O at 1.33 Å); the same site from another pushed guess, 0.28 eV higher (its largest move is O's 1.95 Å and its shortest new contact is O–O at 1.22 Å); the same site from a starting structure with bonded anions, 0.31 eV higher (its largest move is O's 1.02 Å and its shortest new contact is O–O at 1.22 Å); the same site from another pushed guess, 0.66 eV higher; the same site from another pushed guess, 0.80 eV higher; the same site from another pushed guess, 1.04 eV higher; the same site from a starting structure with bonded anions, 1.29 eV higher; the same site from the undistorted crystal, 1.50 eV higher; the same site from a starting structure with bonded anions, 1.69 eV higher; the same site from a starting structure with bonded anions, 1.73 eV higher; the same site from a starting structure with bonded anions, 2.54 eV higher; the same site from a starting structure with bonded anions, 2.76 eV higher."]}, "run_times": {"this_property": ["The learned potential PET-OMat, relaxations of a supercell with a vacancy (95 atoms, 1 defect position): 89 s on 16 vCPUs (Intel Xeon).", "r²SCAN relaxation in a fixed cell, 22 runs (6 k-points): from 44 s (96 atoms, 6 steps) to 3.5 min (95 atoms, spin-polarised, 14 steps) on 16 vCPUs (AMD EPYC), summing to 47 min.", "r²SCAN single point, 34 runs (95 atoms): from 35 s to 1.7 min (both of those: 6 k-points, spin-polarised) on 16 vCPUs (AMD EPYC), summing to 36 min.", "r²SCAN single point, 2 runs (12 atoms): 8 s (48 k-points) and 15 s (160 k-points) on 4 vCPUs (AMD EPYC).", "r²SCAN single point, 3 runs (95 atoms, 6 k-points, spin-polarised): 4.1 to 6.4 min each on 16 vCPUs (AMD EPYC), summing to 15 min.", "r²SCAN single point, 2 runs (95 atoms, 6 k-points, spin-polarised): 8.5 to 34 min each on 32 vCPUs.", "Together these used 49 vCPU-hours.", "Its runs, timed or not, include those on the perfect crystal, but not any shared ones behind its element's energy."]}}